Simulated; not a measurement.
{"formula": "Sb", "space_group": "R-3m", "property": "shifts of the vibrations at Γ with pressure", "method": {"name": "harmonic modes at Γ, from force constants by displacements in r²SCAN+rVV10, in cells with 2% less and more volume, with the shape and atoms relaxed", "program": "The DFT code, with our own scripts for the modes and their slopes", "known_error": "In our only test on a metal, Sb, the slope was nearly twice the measured one, while in 14 insulators without moments, half of 62 measured slopes, all under 10 cm⁻¹ per GPa, were met within 0.4."}, "notes": ["A Grüneisen parameter is −d ln ν/d ln V, and a slope is that times the frequency over the bulk modulus, both at zero pressure and 0 K.", "In our tests, two codes' Grüneisen parameters differed by up to 0.15 for lines above 170 cm⁻¹, and mostly by up to 0.4 for those from 90 to 150, and none under 90 was compared. For a line near 90 cm⁻¹ that pressure softens fast, they were −5.9 and −4.4.", "The k-points can move a metal's low modes far: in our tests a denser mesh raised one by half in one metal, and made a large imaginary one real in another.", "The values leave out spin–orbit coupling."], "values": {"highest_mode_slope_cm-1_per_GPa": -3.5, "highest_mode_gruneisen_parameter": -0.8, "least_gruneisen_parameter_of_modes_from_50_cm-1": -3.1, "modes": [{"frequency_cm-1": 105, "symmetry": "Eg", "allowed_in": "Raman", "gruneisen_parameter": -3.1, "slope_cm-1_per_GPa": -9.2}, {"frequency_cm-1": 153, "symmetry": "A1g", "allowed_in": "Raman", "gruneisen_parameter": -0.8, "slope_cm-1_per_GPa": -3.5}], "bulk_modulus_GPa": 35, "percent_change_of_axes_for_1_percent_of_volume": {"a": 0.14, "c": 0.71}}, "measured": ["The measured highest Raman-active phonon that isn't an LO mode is 150 cm⁻¹, at room temperature, by Raman spectroscopy, on crystalline antimony of 99.999% purity (Wang et al., arXiv:cond-mat/0608676, 2006).", "A measured frequency includes anharmonicity, which a harmonic one leaves out, and a mode that the measurement doesn't see can lie higher.", "Measured: bulk modulus 38.3 GPa (measurement temperature between 1 and 300 K).", "Measured: bulk modulus 42 GPa (trigonal)."], "structure": {"cell": {"a": 4.328, "c": 11.342}, "sites": [["Sb", "6c", 0, 0, 0.2333]], "relaxed_in": "r²SCAN+rVV10", "starting_structure": "a measured one from the Crystallography Open Database"}, "ground_state": {"method": "r²SCAN+rVV10", "program": "dft", "energy_above_hull_meV_per_atom": 0, "magnetic_order": "none"}, "notes_on_the_results": {"notes": ["This crystal's measured slopes, matched by symmetry and frequency, are from Wang et al. (arXiv:cond-mat/0608676; a curve's slope at zero pressure).", "A separate calculation of its harmonic spectrum, by frozen waves, found no imaginary mode at its own wavevectors."]}, "run_times": {"this_property": ["r²SCAN+rVV10 relaxation in a fixed cell, 5 runs (2 atoms, 15×15×15 k-mesh): from 7 s (1 step) to 27 s (3 steps) on 16 vCPUs, summing to 85 s.", "r²SCAN+rVV10 finite-difference Γ-point phonons with their ground state, 3 runs (2 atoms, 15×15×15 k-mesh): 20 to 65 s each on 16 vCPUs, summing to 2.0 min.", "Together these used 55 vCPU-minutes."]}}